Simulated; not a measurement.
{"material": "amorphous SiO₂/largely crystalline HfO₂ with an oxide layer of 75% P and 25% Nb", "family": "dipole layers between amorphous silica and largely crystalline hafnia", "design": {"dopant": "Nb", "codopant": "P", "share": 75}, "added_cations_1e14_per_cm2": {"Nb": 1.81, "P": 5.44}, "method": "Learned potentials made this structure. NEP89 quenched the two films, and PET-MAD relaxed them, and then, with every mass set to 25 u, melted the middle of the stack at 5000 K, held it at 3200 K for 4.5 ps, cooled it to 1400 K in 9 ps and then to 100 K, and relaxed it. r²SCAN at 500 eV (PAW, Γ point, dipole correction) then relaxed it for up to 12 steps, towards 0.12 eV/Å. Atoms tagged 0 stayed where the potentials put them, and those tagged 2 moved as one body. The undoped stacks' and crystalline oxides' values were calculated beforehand in the DFT code, with the same PAW files. A threshold shift is the vacuum step of a blank, which is the same stack with a layer of HfO₂, less this stack's. Each film's order is measured by the strongest Bragg peak of its outermost 12 cations, which is 1 in a perfect crystal. With only that many atoms, even a glass has a sizeable peak by chance. They are mostly atoms that are held during the melt, so either film can be less ordered nearer the layer. A cell counts only if a chain of bonds to oxygen joins the silica to the hafnia. By our own rule, a bond is within 1.25 times the sum of two covalent radii, or 3.1 Å for Ag, Cd, Hg, Tl, Pb, Bi and Po. This test wasn't applied to the blank's cells, or to those of the check against measurements. In trials with P alone, no chain of bonds joined the silica to the hafnia in 3 of 16 cells. The shift of such a cell is that of two separate faces with the oxide between them, and not of a bonded gate stack.", "check_against_measurements": "This method missed its check: for six elements, differences between mean shifts were 0.32 V off, where 0.25 was allowed and predicting no change gives 0.44. That supports a large change's direction, and not its size. The other quantities are unchecked. No measured shift was compared for Nb. No measured shift was compared for P.", "limits": "There is no silicon channel, gate metal or fixed charge, and the layer was put at the interface by hand. The potentials have no explicit long-range electrostatics. PET-MAD's energies favour large dipoles more than r²SCAN's do, so it probably exaggerates differences between layers. The slab's free faces can set its gap. The melt's height is fixed by an assumed volume for each oxide, which the added thickness mostly repeats.", "zero_of_the_shifts": "The blank only adds HfO₂ to HfO₂, which should shift nothing, yet its vacuum step lies 0.26 ± 0.05 V from that of the stack with no layer, for an unknown cause. So the zero of these shifts is unsure by about that much, and those from the blank were mostly more negative than the measured ones.", "threshold_shift_of_all_cells_V": {"mean": -0.595, "standard_error": 0.086, "cells": 114, "mean_from_the_stack_with_no_layer": -0.318}, "r2SCAN": {"vacuum_step_hafnia_less_silica_eV": -1.416, "slab_gap_eV": 3.468, "highest_filled_state_shares": {"Si": 0.0, "O": 0.95, "Hf": 0.04, "Nb": 0.0, "P": 0.01}, "lowest_empty_state_shares": {"Si": 0.0, "O": 0.3, "Hf": 0.02, "Nb": 0.66, "P": 0.02}, "threshold_shift_V": 0.149, "largest_force_left_eV_per_angstrom": 0.073, "dopants": {"Nb": {"effective_coordination_number": 3.89, "oxygen_bond_angstrom": 1.888, "share_of_its_oxygens_on_Si": 0.2, "share_of_its_oxygens_on_Hf": 0.2}, "P": {"effective_coordination_number": 3.81, "oxygen_bond_angstrom": 1.536, "share_of_its_oxygens_on_Si": 0.18, "share_of_its_oxygens_on_Hf": 0.45}}, "strongest_Bragg_peak_of_the_outermost": {"Hf": 1.0, "Si": 0.68}, "fewest_bonds_to_cut_to_part_the_films": 5, "Si_O_Si_bridges": 45, "oxygens_on_one_Si": 6, "O_O_bonds": 0}, "structure_from_the_learned_potentials": {"cell_angstrom": [10.5, 10.5, 30.0], "elements": "Si O Si O O O O O O Si O O Si O O O Si O O O Si O O O Si O O O O O Si O Si Si Si Si Si Si O O O O O Si Si O O O Si O O Si O Si Si O O Si O Si O O O O Si O O O O O Si O O O O Hf O O O O Hf O O Hf O Hf Hf O O O O O Hf O Hf O Hf O Hf Hf Hf O Hf O Hf O Hf O Hf O O Hf O O Hf O Hf O O O O O O Hf Hf Hf Hf O O O O Hf O O O O O O O O O Hf O O O Nb P O O O O O O O O Nb O O P O O P P P O P O O O O O O", "tags": "1101011001111011100000001111101011110001110010010010100110011011100100011222211212221212111121121112121222112221121122111211122112222222111122121111111111111111111111111111", "positions_angstrom": [[8.565, 5.365, 11.028], [4.363, 2.708, 17.526], [9.562, 9.841, 6.433], [1.288, 10.229, 9.712], [8.583, 8.67, 5.825], [9.192, 4.041, 10.24], [3.189, 4.688, 16.477], [3.155, 3.699, 7.988], [9.185, 4.072, 5.728], [3.345, 5.933, 11.388], [0.721, 0.995, 13.395], [7.338, 1.782, 10.337], [8.218, 8.184, 9.485], [2.905, 9.26, 7.721], [3.87, 9.554, 10.3], [5.754, 3.574, 9.959], [2.589, 9.285, 9.324], [1.441, 1.63, 7.424], [7.373, 2.01, 5.908], [2.531, 6.176, 7.438], [7.741, 3.559, 6.359], [5.068, 5.57, 7.718], [2.299, 7.861, 5.497], [6.284, 1.317, 8.179], [10.285, 2.845, 10.651], [1.078, 2.87, 9.66], [7.856, 9.605, 10.273], [4.537, 4.979, 11.9], [5.492, 0.869, 14.156], [8.574, 0.166, 7.45], [6.38, 10.287, 13.343], [7.752, 3.458, 8.015], [3.911, 9.0, 11.862], [6.776, 2.606, 9.081], [5.806, 4.074, 11.551], [5.44, 2.463, 14.268], [7.122, 0.737, 6.923], [2.515, 6.272, 5.82], [0.587, 4.054, 7.443], [2.706, 9.59, 12.766], [4.049, 2.85, 15.073], [3.337, 5.643, 9.801], [2.121, 0.061, 5.52], [1.067, 1.28, 5.855], [0.501, 8.901, 10.343], [4.037, 5.784, 5.343], [10.129, 0.573, 5.52], [1.814, 7.95, 9.969], [3.575, 5.255, 8.272], [0.416, 9.106, 6.945], [7.224, 4.824, 11.771], [7.108, 8.424, 6.524], [9.768, 5.784, 12.055], [5.492, 5.781, 6.157], [1.964, 9.177, 6.395], [8.074, 6.717, 10.228], [5.38, 9.379, 12.485], [1.657, 3.068, 8.16], [7.347, 8.009, 8.083], [0.536, 4.896, 12.572], [9.818, 8.378, 9.363], [6.373, 9.893, 6.364], [3.823, 7.398, 11.825], [1.941, 5.544, 12.12], [8.182, 0.573, 10.956], [0.985, 2.749, 5.146], [1.237, 5.369, 5.272], [7.614, 0.399, 12.484], [6.233, 7.219, 5.891], [6.572, 4.59, 5.831], [0.334, 4.105, 5.843], [7.119, 9.512, 14.608], [9.657, 1.323, 10.846], [2.378, 8.142, 23.034], [0.615, 3.209, 24.849], [4.127, 7.028, 23.321], [5.873, 5.622, 22.835], [0.766, 1.44, 20.962], [4.161, 1.511, 21.257], [7.631, 0.402, 24.786], [6.007, 0.31, 20.642], [4.123, 3.213, 24.847], [0.622, 0.4, 24.792], [4.121, 1.778, 23.322], [9.625, 9.353, 19.065], [0.627, 7.026, 23.327], [9.132, 5.569, 20.654], [7.619, 3.212, 24.845], [4.22, 4.259, 21.059], [9.758, 3.922, 19.701], [1.157, 8.241, 17.39], [8.785, 5.754, 15.193], [9.369, 4.361, 24.422], [4.396, 9.579, 20.714], [5.772, 5.684, 20.743], [2.365, 0.365, 22.837], [9.538, 0.144, 20.689], [3.303, 9.597, 17.308], [8.023, 2.759, 19.46], [2.369, 4.36, 24.422], [2.457, 10.465, 20.823], [5.871, 2.893, 23.027], [0.577, 7.972, 19.518], [4.12, 5.652, 24.788], [0.617, 1.775, 23.32], [4.133, 8.461, 24.849], [7.817, 8.556, 18.852], [0.586, 6.499, 21.131], [5.872, 4.362, 24.416], [7.627, 8.461, 24.847], [5.878, 8.145, 23.025], [4.283, 8.672, 18.838], [7.351, 4.411, 20.414], [9.37, 5.621, 22.841], [2.477, 5.437, 20.649], [5.006, 4.934, 18.843], [9.38, 9.614, 24.418], [9.38, 8.143, 23.034], [2.174, 3.705, 19.555], [2.747, 1.228, 19.257], [2.113, 6.976, 15.314], [0.632, 8.458, 24.854], [6.017, 9.712, 18.757], [4.127, 2.799, 19.626], [1.003, 2.13, 18.818], [7.622, 1.777, 23.316], [5.88, 9.61, 24.417], [7.498, 6.783, 21.246], [0.594, 9.361, 21.107], [5.874, 0.369, 22.835], [7.618, 5.654, 24.794], [7.627, 7.028, 23.321], [4.124, 0.402, 24.79], [2.368, 2.889, 23.037], [9.376, 0.368, 22.831], [2.363, 5.617, 22.839], [7.689, 9.566, 20.629], [6.028, 1.985, 19.477], [4.022, 6.796, 21.012], [9.158, 6.91, 19.172], [0.621, 5.65, 24.799], [2.378, 9.611, 24.422], [7.856, 1.571, 21.167], [9.369, 2.896, 23.029], [0.332, 5.082, 16.607], [2.001, 6.2, 16.829], [8.029, 2.537, 15.956], [6.172, 5.745, 16.664], [9.341, 3.262, 15.488], [0.378, 3.379, 12.059], [5.638, 2.975, 12.759], [4.036, 6.918, 17.598], [7.769, 2.849, 17.39], [6.045, 7.086, 18.907], [1.011, 0.235, 17.682], [0.943, 9.839, 13.577], [0.114, 9.062, 11.906], [8.102, 9.226, 16.848], [3.354, 3.144, 16.495], [6.821, 2.944, 15.09], [9.533, 1.438, 19.062], [5.349, 6.056, 17.821], [8.341, 9.861, 15.503], [1.785, 9.646, 16.957], [9.607, 9.568, 14.77], [9.907, 4.851, 15.37], [8.289, 1.007, 15.714], [1.978, 2.563, 16.783], [1.803, 6.316, 18.929], [1.692, 9.781, 15.44], [2.417, 8.828, 19.605], [0.446, 4.731, 14.208]]}, "structure_after_r2SCAN": {"cell_angstrom": [10.5, 10.5, 30.0], "elements": "Si O Si O O O O O O Si O O Si O O O Si O O O Si O O O Si O O O O O Si O Si Si Si Si Si Si O O O O O Si Si O O O Si O O Si O Si Si O O Si O Si O O O O Si O O O O O Si O O O O Hf O O O O Hf O O Hf O Hf Hf O O O O O Hf O Hf O Hf O Hf Hf Hf O Hf O Hf O Hf O Hf O O Hf O O Hf O Hf O O O O O O Hf Hf Hf Hf O O O O Hf O O O O O O O O O Hf O O O Nb P O O O O O O O O Nb O O P O O P P P O P O O O O O O", "tags": "1101011001111011100000001111101011110001110010010010100110011011100100011222211212221212111121121112121222112221121122111211122112222222111122121111111111111111111111111111", "positions_angstrom": [[8.607, 5.343, 10.953], [4.848, 2.482, 17.149], [9.562, 9.841, 6.433], [1.441, 10.147, 9.758], [8.583, 8.67, 5.825], [9.238, 4.012, 10.187], [3.631, 4.471, 16.179], [3.155, 3.699, 7.988], [9.185, 4.072, 5.728], [3.48, 5.838, 11.39], [1.039, 0.933, 13.225], [7.445, 1.764, 10.285], [8.295, 8.155, 9.438], [2.905, 9.26, 7.721], [4.099, 9.362, 10.164], [5.786, 3.533, 9.909], [2.716, 9.197, 9.321], [1.441, 1.63, 7.424], [7.373, 2.01, 5.908], [2.531, 6.176, 7.438], [7.741, 3.559, 6.359], [5.068, 5.57, 7.718], [2.299, 7.861, 5.497], [6.284, 1.317, 8.179], [10.342, 2.839, 10.621], [1.152, 2.895, 9.671], [7.963, 9.597, 10.181], [4.563, 4.772, 11.938], [5.826, 0.64, 14.075], [8.574, 0.166, 7.45], [6.705, 10.088, 13.226], [7.752, 3.458, 8.015], [4.216, 8.864, 11.737], [6.812, 2.582, 9.064], [5.885, 3.984, 11.494], [5.785, 2.238, 14.054], [7.122, 0.737, 6.923], [2.515, 6.272, 5.82], [0.587, 4.054, 7.443], [3.028, 9.547, 12.57], [4.362, 2.638, 14.755], [3.463, 5.606, 9.805], [2.121, 0.061, 5.52], [1.067, 1.28, 5.855], [0.631, 8.795, 10.309], [4.037, 5.784, 5.343], [10.129, 0.573, 5.52], [1.933, 7.849, 9.905], [3.575, 5.255, 8.272], [0.416, 9.106, 6.945], [7.262, 4.816, 11.696], [7.108, 8.424, 6.524], [9.821, 5.79, 11.95], [5.492, 5.781, 6.157], [1.964, 9.177, 6.395], [8.116, 6.688, 10.157], [5.71, 9.208, 12.329], [1.657, 3.068, 8.16], [7.347, 8.009, 8.083], [0.607, 4.924, 12.448], [9.909, 8.311, 9.351], [6.373, 9.893, 6.364], [4.075, 7.265, 11.797], [2.006, 5.557, 11.991], [8.32, 0.553, 10.853], [0.985, 2.749, 5.146], [1.237, 5.369, 5.272], [7.871, 0.34, 12.4], [6.233, 7.219, 5.891], [6.572, 4.59, 5.831], [0.334, 4.105, 5.843], [7.543, 9.292, 14.409], [9.782, 1.298, 10.741], [3.05, 7.922, 22.612], [1.287, 2.989, 24.427], [4.798, 6.809, 22.899], [6.544, 5.402, 22.413], [1.363, 1.24, 20.596], [4.825, 1.289, 20.858], [8.303, 0.182, 24.364], [6.62, 0.064, 20.25], [4.794, 2.993, 24.426], [1.293, 0.18, 24.37], [4.792, 1.558, 22.901], [10.207, 9.069, 18.718], [1.298, 6.806, 22.906], [9.816, 5.303, 20.234], [8.29, 2.992, 24.423], [4.903, 4.049, 20.698], [10.439, 3.636, 19.298], [1.782, 8.02, 17.055], [9.106, 5.672, 15.454], [10.041, 4.141, 24.0], [4.997, 9.362, 20.356], [6.433, 5.438, 20.302], [3.037, 0.145, 22.415], [10.15, -0.096, 20.29], [3.92, 9.363, 16.993], [8.622, 2.505, 19.082], [3.04, 4.141, 24.0], [3.089, 10.256, 20.409], [6.542, 2.673, 22.605], [1.212, 7.753, 19.161], [4.791, 5.432, 24.367], [1.288, 1.555, 22.898], [4.805, 8.241, 24.427], [8.425, 8.225, 18.606], [1.245, 6.276, 20.746], [6.544, 4.142, 23.994], [8.298, 8.241, 24.425], [6.549, 7.925, 22.604], [4.899, 8.361, 18.51], [8.026, 4.185, 20.015], [10.042, 5.401, 22.42], [3.154, 5.236, 20.253], [5.537, 4.679, 18.456], [10.052, 9.394, 23.996], [10.052, 7.923, 22.612], [2.802, 3.508, 19.255], [3.355, 1.075, 18.912], [2.59, 6.763, 14.932], [1.303, 8.238, 24.433], [6.629, 9.383, 18.464], [4.755, 2.585, 19.249], [1.557, 1.985, 18.538], [8.294, 1.557, 22.894], [6.551, 9.391, 23.996], [8.162, 6.597, 20.76], [1.233, 9.164, 20.716], [6.546, 0.149, 22.413], [8.29, 5.434, 24.372], [8.298, 6.808, 22.9], [4.795, 0.182, 24.369], [3.04, 2.669, 22.615], [10.047, 0.148, 22.409], [3.035, 5.397, 22.417], [8.317, 9.335, 20.312], [6.641, 1.726, 19.068], [4.724, 6.615, 20.532], [9.86, 6.616, 18.764], [1.292, 5.43, 24.377], [3.05, 9.391, 24.001], [8.478, 1.34, 20.771], [10.041, 2.676, 22.607], [0.83, 4.875, 16.437], [2.51, 6.024, 16.472], [8.432, 2.377, 15.643], [6.506, 5.311, 16.14], [9.711, 3.163, 15.183], [0.396, 3.381, 12.038], [5.89, 2.746, 12.548], [4.598, 6.682, 17.203], [8.2, 2.692, 17.079], [6.699, 6.738, 18.384], [1.632, -0.031, 17.509], [1.291, 9.779, 13.415], [0.314, 8.923, 11.88], [8.577, 9.072, 16.631], [3.776, 2.938, 16.195], [7.204, 2.746, 14.79], [10.105, 1.192, 18.663], [5.866, 5.749, 17.362], [8.77, 9.697, 15.287], [2.397, 9.454, 16.688], [10.048, 9.397, 14.581], [10.238, 4.773, 15.33], [8.714, 0.849, 15.416], [2.41, 2.367, 16.532], [2.435, 6.095, 18.57], [2.216, 9.676, 15.197], [3.055, 8.573, 19.263], [0.619, 4.867, 14.065]]}, "notes_on_the_results": {"note": "This is one small cell. Its step scatters from cell to cell by 0.6 to 1.2 V, depending on the layer, so only the mean of many is a prediction. A state's shares are as the DFT code divides it among the atoms, and another division would give other shares. In 30 of the 114 cells in the mean, cutting 3 bonds or fewer would part the two films. The other 84 have a mean shift of −0.62 ± 0.10 V."}, "run_times": ["melt and quench of 2 cells with the learned potential PET-MAD, 64 runs (172 atoms): 2,128 to 6,033 s each on 4 vCPUs (AMD EPYC, Intel Xeon).", "r²SCAN relaxation, 127 runs (172 atoms): 105 to 955 s each on 16 vCPUs (AMD EPYC, Intel Xeon).", "HSE06 single point, 3 runs (172 atoms): 422 to 523 s each on 16 vCPUs (AMD EPYC, Intel Xeon)."]}